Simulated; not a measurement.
{"formula": "LaAsOSe2", "space_group": "P4/nmm", "property": "band gap", "method": {"name": "HSE06, without phonons or spin–orbit coupling, but for the values that name the coupling", "program": "dft", "known_error": "In our tests on 27 semiconductors to which it gave under 1 eV, HSE06 missed the measured gap by 0.2 eV on average."}, "notes": ["HSE06's band edges were sought on its k-mesh, at points where the ground state's bands lie at or near their edges, and where its own levels pointed to a narrower gap. So a place that symmetry doesn't fix is usually taken from those bands, and is only rough.", "In our tests on 16 gaps under 4 eV, HSE06 with the coupling was 0.2 eV narrower than measured on average, and it can be 1 eV narrower in an ionic crystal.", "Coordinates of k are in the reciprocal axes of the conventional cell."], "values": {"band_gap_eV": 0.51, "gap_type": "direct", "valence_top_at": "near k = (0.48, 0, 0.44)", "conduction_bottom_at": "near k = (0.48, 0, 0.44)", "least_direct_gap_eV": 0.51, "band_gap_with_spin_orbit_eV": 0.44}, "structure": {"origin_choice": 2, "cell": {"a": 3.962, "c": 14.083}, "sites": [["La", "2c", 0.25, 0.25, 0.0909], ["As", "2c", 0.25, 0.25, 0.6302], ["O", "2a", 0.75, 0.25, 0], ["Se", "2c", 0.25, 0.25, 0.3956], ["Se", "2c", 0.25, 0.25, 0.797]], "relaxed_in": "r²SCAN+rVV10", "starting_structure": "a calculated one from the Alexandria database"}, "ground_state": {"method": "r²SCAN+rVV10", "program": "dft", "energy_above_hull_meV_per_atom": 62, "band_gap_eV": 0.35, "magnetic_order": "none"}, "notes_on_the_results": {"notes": ["The valence bands are as high at a point near k = (0.48, 0, 0.01), to within 0.01 eV.", "The gap with spin–orbit coupling is HSE06's, less the 0.07 eV that the coupling takes from the gap in r²SCAN on this structure."]}, "run_times": {"this_property": ["HSE06 single point with band energies (10 atoms, 98 k-points, bands at 8 k-points): 41 s on 16 vCPUs (AMD EPYC).", "r²SCAN single point, 2 runs (10 atoms): 7 s (50 k-points) and 13 s (196 k-points) on 4 vCPUs (AMD EPYC).", "r²SCAN single point with band energies, 6 runs (10 atoms, 128 k-points): from 14 s (bands at 29 k-points) to 20 s (bands at 72 k-points) on 4 vCPUs (AMD EPYC), summing to 95 s.", "r²SCAN+SOC single point with band energies (10 atoms, 64 k-points, with a search for the band edges over many further k-points): 33 s on 16 vCPUs (AMD EPYC).", "Together these used 27 vCPU-minutes.", "Of these, the runs added for a study of the band edges with spin–orbit coupling (methods run: r²SCAN, r²SCAN+SOC) used 16 vCPU-minutes.", "A calculation may also rest on runs that weren't added for it."]}}